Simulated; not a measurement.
{"formula": "Ba2CrF6", "space_group": "P2_1/c", "property": "refractive index and optical absorption", "method": {"name": "r²SCAN+U by independent particles, moved to HSE06's gap, without excitons, local fields, phonons or spin–orbit coupling", "program": "dft", "known_error": "We have no test on magnets, and in our tests on 54 other crystals with direct gaps over 1.2 eV, it missed the refractive index measured below the gap by 3% on average."}, "notes": ["In a magnet one shift for all transitions is crude, and those within an ion's own shell, which colour many such crystals, are missing.", "The onsets share the error of HSE06's gap. In our tests on 44 magnetic insulators of 3d metals, HSE06 missed the measured gap, mostly an edge of absorption, by 0.7 eV on average, and was usually too wide.", "The remaining notes are on the crystal's structure and ground state.", "In our tests on five chlorides and bromides, the gap in r²SCAN with a U was up to 1.5 eV too narrow. We have tested no fluoride, whose gap may be several eV too narrow.", "r²SCAN+U can choose the wrong magnetic order, or give one to a crystal that really has none."], "caution": "Some of these results are doubtful; see the notes after them.", "values": {"refractive_index_at_long_wavelengths": 1.51, "electronic_permittivity": 2.29, "refractive_index_at_589_nm": 1.52, "refractive_index_at_589_nm_by_polarisation": {"at 29° from a": 1.5, "along b": 1.53, "at 60° from c": 1.53}, "birefringence_at_long_wavelengths": 0.028, "birefringence_at_589_nm": 0.03, "abbe_number": 79, "onset_of_direct_absorption_at_1_per_μm_eV": 5.7, "onset_above_band_gap_eV": 1.26, "onset_of_direct_absorption_at_10_per_μm_eV": 8.77, "direct_absorption_at_589_nm_per_μm": 0, "efficiency_of_an_ideal_solar_cell_0.5_μm_thick_by_direct_absorption_percent": 0.0}, "structure": {"cell": {"a": 5.332, "b": 7.356, "c": 9.362, "beta": 120.93}, "sites": [["Ba", "4e", 0.2878, 0.1127, 0.7284], ["Cr", "2a", 0, 0, 0], ["F", "4e", 0.1493, 0.0306, 0.239], ["F", "4e", 0.2033, 0.6952, 0.0675], ["F", "4e", 0.352, 0.133, 0.0378]], "relaxed_in": "r²SCAN+U (U = 1 eV on Cr)", "starting_structure": "a calculated one from the Alexandria database"}, "ground_state": {"method": "r²SCAN+U", "program": "dft", "energy_above_hull_meV_per_atom": 83, "magnetic_order": "antiferromagnetic", "kind_of_order_is_decided_in_this_method": false}, "notes_on_the_results": {"notes": ["Every transition is moved up by 1.70 eV, which makes the least direct gap 4.44 eV, as in HSE06. That is also its band gap.", "The transition across r²SCAN+U's least direct gap is forbidden or nearly so: its Kane energy 2|p|²/m is under 0.01 eV. No transition at that point up to 3.0 eV higher has a mean Kane energy of 1 eV.", "Direct absorption that is under 1 per μm, but can still matter in a thick piece, begins at the least direct gap of 4.44 eV.", "Some polarisation reaches 1 per μm at 4.46 eV, but from 4.49 to 5.65 eV none does, and only at 6.66 eV do they all. The first polarisation lies along b and the last at 12° from c, 90° apart. In between, the strongest absorption falls back to 0.00 per μm, at 4.68 eV.", "Up to 11 eV, the mean ε₂, smoothed by 0.1 eV, has peaks of 0.34 at 8.8 eV and 1.8 at 10.8 eV.", "A weaker band lies below the main absorption, and the onset at 1 per μm may be either's.", "The remaining notes are on the crystal's structure and ground state.", "Another structure of this formula, one from the Materials Project in space group Cmce, lies 49 meV per atom below the crystal.", "The lowest calculated mixture of competing phases rests on the fitted energy of Cr, with which that metal's compounds are usually off by 0.1 eV for each of its atoms, and seldom by over 0.3. Alloys and other metal-rich compounds of Cr are left out in r²SCAN+U, and one of them might lower the mixture.", "The magnetic order is undecided, since the lowest states are too close to rank with confidence.", "The gap depends on the order: in r²SCAN+U and on the same k-points, another state, with a net moment of 4.0 μB per formula unit, has a gap that is 0.06 eV narrower."]}, "run_times": {"this_property": ["HSE06 single point with band energies (36 atoms, 18 k-points, bands at 7 k-points, spin-polarised): 64 s on 32 vCPUs (Intel Xeon).", "r²SCAN+U single point with independent-particle optics (36 atoms, 64 k-points, 337 bands, k·p interpolation between the k-points, spin-polarised): 8.5 min on 16 vCPUs (Intel Xeon).", "r²SCAN+U single point with independent-particle optics (36 atoms, 64 k-points, 1 k-point for the optics, 121 empty bands, spin-polarised): 1.7 min on 16 vCPUs (AMD EPYC).", "Together these used 3.3 vCPU-hours."]}}